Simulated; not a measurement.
{"formula": "Mg2NbBO6", "space_group": "Pnma", "property": "relaxed structure and formation energy", "method": {"name": "r²SCAN", "program": "dft", "known_error": "On oxides and halides in our tests, it missed measured formation enthalpies by 0.07 eV per atom and volumes by 1% on average. Its competing phases and elements may have used any of our builds. Put on one zero, their energies agreed within 0.13 meV per atom in nine of ten, but about one magnetic run in fifty ended in another state."}, "notes": ["A learned potential took the relaxation's first steps, and DFT finished it. No distortion of lower symmetry was looked for, except any that an order of spins or orbitals brings, so the crystal may be unstable against one.", "The hull is built from a list of measured and predicted phases of these elements, in the same method. Most of those were relaxed by a learned potential and then loosely by DFT, which in a few left the potential's cell as it was.", "In our tests the cohesive energies of 22 transition metals missed by 0.4 eV per atom on average, and a compound carries its elements' errors in proportion.", "A label such as O1 counts that element's sites, in the structure's order.", "Our list of phases has no other structure of this formula, so none was compared.", "In a wide-gap oxide of Ti, V, Nb, Ta, Mo or W, the gap in r²SCAN is typically 0 to 15% below the measured edge of absorption, by our tests."], "structure": {"cell": {"a": 10.1, "b": 8.736, "c": 4.496}, "sites": [["Mg", "8d", 0.1361, 0.0675, 0.0253], ["Nb", "4c", 0.419, 0.25, 0.0256], ["B", "4c", 0.2248, 0.25, 0.5954], ["O", "4c", 0.0821, 0.25, 0.7193], ["O", "4c", 0.2251, 0.25, 0.2757], ["O", "8d", 0.0389, 0.5859, 0.7584], ["O", "8d", 0.2096, 0.6169, 0.2431]], "relaxed_in": "r²SCAN", "before_relaxation": {"source": "a guess, made by putting other elements into another crystal's structure, and relaxing or resizing it with learned potentials", "space_group": "Pnma", "cell": {"a": 10.105, "b": 8.725, "c": 4.499}, "sites": [["Mg", "8d", 0.1361, 0.0674, 0.0233], ["Nb", "4c", 0.4192, 0.25, 0.0245], ["B", "4c", 0.2252, 0.25, 0.593], ["O", "4c", 0.0824, 0.25, 0.7189], ["O", "4c", 0.2249, 0.25, 0.2738], ["O", "8d", 0.0382, 0.5861, 0.757], ["O", "8d", 0.2097, 0.6171, 0.2402]]}}, "values": {"formation_energy_eV_per_atom": -2.937, "energy_above_hull_meV_per_atom": 1, "cohesive_energy_eV_per_atom": 6.25, "band_gap_eV": 4.19, "gap_is_direct": false, "least_direct_gap_eV": 4.3, "density_g_per_cm3": 4.16, "volume_Å3_per_atom": 9.92, "magnetic_order": "none", "dimensions_of_bonding": 3, "is_polar": false, "nearest_neighbours_Å": {"B–O": 1.44, "Nb–O": 1.82, "Mg–O": 2.02}, "neighbours": {"Mg": "6 O at 2.02 to 2.18 Å [MgO₆ octahedron, angles 69 to 101°]", "Nb": "6 O at 1.82 to 2.26 Å [NbO₆ octahedron, uneven bonds, angles 65 to 104°]", "B": "4 O (1 at 1.44, 2 at 1.49 and 1 at 1.55 Å)", "O1 and O4": "1 B at 1.49 to 1.55 Å, 1 Nb at 1.98 to 2.16 Å and 2 Mg at 2.03 to 2.18 Å", "O2": "1 B at 1.44 Å, 2 Mg at 2.15 Å and 1 Nb at 2.26 Å", "O3": "1 Nb at 1.82 Å and 2 Mg at 2.02 and 2.05 Å"}, "shortest_distances_of_other_pairs_Å": {"Mg–Mg": 3.0, "Mg–Nb": 3.27}, "lowest_mixture_of_other_formulas": [{"formula": "Mg5NbO3(BO3)3", "space_group": "Pnma", "share_of_atoms": 0.7, "formation_energy_eV_per_atom": -2.915}, {"formula": "MgNb2O6", "space_group": "Pbcn", "share_of_atoms": 0.3, "formation_energy_eV_per_atom": -2.993, "structure_is_from": "the Materials Project"}], "energy_above_that_mixture_meV_per_atom": 1}, "notes_on_the_results": {"notes": ["Through its 6 O, Mg shares edges with 2 Mg, 1 Nb and 1 B, and corners with 2 Mg (Mg–O–Mg 114°), 4 Nb and 2 B. Through its 6 O, Nb shares edges with 2 Mg and 1 B, and corners with 8 Mg and 2 B. Through its 4 O, B shares edges with 2 Mg and 1 Nb, and corners with 4 Mg and 2 Nb.", "The formation energy is relative to hcp Mg, bcc Nb, α-rhombohedral B and O₂ molecules.", "The relaxed crystal is itself among the listed phases, one built by analogy with a form of Ni₂NbBO₆.", "No moments survive from a start with parallel spins.", "The band gap is indirect, from a point near k = (0, 0, 0.37) to Γ. The least direct gap lies at Γ. Here k is in the reciprocal axes of the conventional cell."]}, "run_times": {"relaxation_and_ground_state": ["The learned potential PET-MAD, first guess at the structure, which DFT may not use (40 atoms): 18 s on 4 vCPUs (Intel Xeon).", "r²SCAN single point (40 atoms, 24 k-points, spin-polarised): 28 s on 4 vCPUs (AMD EPYC).", "r²SCAN single point (40 atoms, 108 k-points): 26 s on 16 vCPUs (AMD EPYC).", "r²SCAN relaxation (40 atoms, 24 k-points, 6 steps): 14 s on 16 vCPUs (AMD EPYC).", "r²SCAN single point with band energies, 2 runs (40 atoms, 24 k-points): 13 s (bands at 11 k-points) and 26 s (bands at 63 k-points) on 16 vCPUs (AMD EPYC).", "r²SCAN single point with band energies (40 atoms, 24 k-points, bands at 7 k-points): 19 s on 4 vCPUs (AMD EPYC).", "Together these used 25 vCPU-minutes."]}}